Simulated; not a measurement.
{"formula": "CuZrF6", "space_group": "P-1", "property": "band gap", "method": {"name": "HSE06, without phonons or spin–orbit coupling", "program": "dft", "known_error": "In our tests on 44 magnetic insulators of 3d metals, HSE06 missed the measured gap, mostly an edge of absorption, by 0.7 eV on average, and was usually too wide."}, "notes": ["Whether the gap is direct is judged in the zone of the magnetic cell, which is twice as large as the crystal's primitive cell and folds its bands.", "Excitations within a partly filled d shell can absorb light far below this gap.", "The remaining notes are on the crystal's structure and ground state.", "r²SCAN can choose the wrong magnetic order, or give one to a crystal that really has none."], "structure": {"cell": {"a": 5.218, "b": 5.287, "c": 5.51, "alpha": 62.32, "beta": 89.77, "gamma": 62.03}, "sites": [["Cu", "1a", 0, 0, 0], ["Zr", "1f", 0.5, 0, 0.5], ["F", "2i", 0.1414, 0.1042, 0.2429], ["F", "2i", 0.2386, 0.1133, 0.7524], ["F", "2i", 0.3823, 0.4767, 0.2623]], "relaxed_in": "r²SCAN", "starting_structure": "a calculated one from the Materials Project"}, "values": {"band_gap_eV": 4.72, "gap_type": "indirect, but nearly direct", "least_direct_gap_eV": 4.73, "sizes_of_the_largest_moments_within_atomic_spheres_μB": {"Cu": 0.85}}, "ground_state": {"method": "r²SCAN", "program": "dft", "energy_above_hull_meV_per_atom": 44, "band_gap_eV": 1.18, "magnetic_order": "antiferromagnetic"}, "notes_on_the_results": {"notes": ["The remaining notes are on the crystal's structure and ground state.", "The crystal's relaxation began in space group R-3 with 8 atoms in the primitive cell, and didn't keep that symmetry."]}, "run_times": {"this_property": ["HSE06 single point with band energies (16 atoms, 32 k-points, bands at 3 k-points, spin-polarised): 3.6 min on 16 vCPUs (AMD EPYC)."]}}